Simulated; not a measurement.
{"formula": "LiMg2ScS4", "space_group": "P2/m", "property": "refractive index and optical absorption", "method": {"name": "r²SCAN by independent particles, moved to HSE06's gap, without excitons, local fields, phonons or spin–orbit coupling", "program": "dft", "known_error": "In our tests on 54 crystals with direct gaps over 1.2 eV, it missed the refractive index measured below the gap by 3% on average, while Abbe numbers were about a quarter too high, and absorption near the edge was often only half the measured."}, "notes": ["The onsets share the error of HSE06's gap. In our tests on 150 semiconductors to which it gave 1 to 4 eV, HSE06 missed the measured gap by 0.3 eV on average, and was up to about 1 eV too narrow in ionic ones.", "The remaining notes are on the crystal's structure and ground state.", "The gap in r²SCAN is typically 20 to 30% too narrow, by our tests."], "structure": {"cell": {"a": 6.33, "b": 3.702, "c": 6.343, "beta": 108.4}, "sites": [["Li", "1a", 0, 0, 0], ["Mg", "1e", 0.5, 0.5, 0], ["Mg", "1g", 0.5, 0, 0.5], ["Sc", "1f", 0, 0.5, 0.5], ["S", "2m", 0.2463, 0, 0.7483], ["S", "2n", 0.2556, 0.5, 0.2574]], "relaxed_in": "r²SCAN", "starting_structure": "a calculated one from the Alexandria database"}, "values": {"refractive_index_at_long_wavelengths": 2.37, "electronic_permittivity": 5.62, "refractive_index_at_589_nm": 2.5, "refractive_index_at_589_nm_by_polarisation": {"at 41° from c": 2.44, "along b": 2.49, "at 22° from a": 2.56}, "birefringence_at_long_wavelengths": 0.094, "birefringence_at_589_nm": 0.122, "abbe_number": null, "onset_of_direct_absorption_at_1_per_μm_eV": 2.88, "onset_above_band_gap_eV": 0.48, "onset_of_direct_absorption_at_10_per_μm_eV": 3.9, "direct_absorption_at_589_nm_per_μm": 0, "efficiency_of_an_ideal_solar_cell_0.5_μm_thick_by_direct_absorption_percent": 7.3}, "ground_state": {"method": "r²SCAN", "program": "dft", "energy_above_hull_meV_per_atom": 35, "magnetic_order": "none"}, "notes_on_the_results": {"notes": ["Every transition is moved up by 0.69 eV, which makes the least direct gap 2.40 eV, as in HSE06. That is also its band gap.", "The transition across r²SCAN's least direct gap, at Γ, is weak: its Kane energy 2|p|²/m is 0.19 eV, as a mean over polarisations. That is summed over the 2 transitions within about 0.03 eV of the lowest. The first transition at that point whose mean Kane energy is 1 eV or more lies 1.57 eV higher.", "Direct absorption that is under 1 per μm, but can still matter in a thick piece, begins at the least direct gap of 2.40 eV.", "Some polarisation reaches 1 per μm at 2.62 eV, and at 3.67 eV all of them do, a spread of 1.05 eV. The first polarisation lies along b and the last along b, 0° apart. In between, the strongest absorption falls back to 0.98 per μm, at 3.56 eV.", "Up to 9 eV, the mean ε₂, smoothed by 0.1 eV, has peaks of 0.27 at 3.1 eV, 7.3 at 4.4 eV and 8.4 at 7.9 eV.", "The mean index rises by 0.1200 from 656 to 486 nm, for an Abbe number of 12.5, which doesn't count, since the crystal absorbs at or near those wavelengths.", "Sunlight (AM1.5G) offers 7.6 mA/cm² above the band gap of 2.40 eV, of which a film 500 nm thick on a mirror, with no reflection at its front, absorbs 3.8. With only the radiative loss of a perfect absorber with that gap, a film's efficiency would be 7.3%."]}, "run_times": {"this_property": ["HSE06 single point with band energies (8 atoms, 72 k-points, bands at 5 k-points): 27 s on 16 vCPUs (Intel Xeon).", "r²SCAN single point with independent-particle optics (8 atoms, 120 k-points, 60-point k-mesh for the optics, 63 bands, k·p interpolation between the k-points): 30 s on 4 vCPUs (Intel Xeon).", "r²SCAN single point with independent-particle optics (8 atoms, 120 k-points, 1 k-point for the optics, 18 empty bands): 19 s on 4 vCPUs (Intel Xeon).", "Together these used 10 vCPU-minutes."]}}